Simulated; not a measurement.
{"formula": "SrCaMgAl", "space_group": "F-43m", "property": "plasma frequency and Fermi velocity", "method": {"name": "r²SCAN", "program": "The DFT code and BoltzTraP2 26.3.1", "known_error": "In our tests on 28 metals, its plasma frequencies missed the measured ones by 13% in the median and were mostly too high, most of all in the magnets Fe and FeSn, at 1.7 and 2.6 times the measured."}, "notes": ["BoltzTraP2 interpolated the bands from 413 irreducible k-points. The sums over the Fermi surface are at 300 K, without spin–orbit coupling. The plasma frequency is Drude's, unscreened. All electrons are taken to have one mean free path λ, which isn't calculated. Correlations that make electrons heavier are left out."], "values": {"plasma_frequency_eV": 4.31, "rms_fermi_velocity_1e5_m_per_s": 6.29, "resistivity_times_mean_free_path_1e-16_ohm_m2": 17.0}, "structure": {"cell": {"a": 7.868}, "sites": [["Sr", "4a", 0, 0, 0], ["Ca", "4b", 0.5, 0.5, 0.5], ["Mg", "4c", 0.25, 0.25, 0.25], ["Al", "4d", 0.75, 0.75, 0.75]], "relaxed_in": "r²SCAN", "starting_structure": "a calculated one from the Alexandria database"}, "ground_state": {"method": "r²SCAN", "program": "dft", "energy_above_hull_meV_per_atom": 68, "magnetic_order": "none"}, "notes_on_the_results": {"notes": ["On their own k-mesh, these sums have 0.55 states per eV and atom at the Fermi level."]}, "run_times": {"this_property": ["r²SCAN single point with band energies, 7 runs (4 atoms, 7×7×7 k-mesh): from 5 s (bands at 35 k-points) to 20 s (bands at 320 k-points) on 4 vCPUs (AMD EPYC), summing to 86 s.", "BoltzTraP2, band interpolation and Boltzmann transport, 4 runs (4 atoms, 4 bands): from 6 s (35 irreducible k-points) to 10 s (413 irreducible k-points) on 4 vCPUs (AMD EPYC), summing to 28 s.", "Together these used 7.6 vCPU-minutes."]}}